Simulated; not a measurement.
{"formula": "Ba2Sb2S5", "space_group": "Ima2", "property": "spontaneous polarisation and its reversal", "method": {"name": "r²SCAN+rVV10, with a search for a non-polar structure from which the Berry phase could be followed, at 0 K", "program": "The DFT code, with our own scripts for that search", "known_error": "In our tests on eight crystals a second program repeated the reference's energy within about 4 meV per atom, but those references all had sound paths to their crystals, and lay less than 200 meV per atom above them."}, "notes": ["The reference was relaxed with its symmetry held, and is given with its own axes, origin and order of sites.", "Of six far references that were found, DFT was given only the one that a learned potential, PET-OMat, chose after relaxing each itself. No value here is the potential's.", "References were sought only in the crystal's primitive cell. An antipolar order that needs a larger cell wasn't tried, and could lie far lower, even below the crystal.", "The values leave out spin–orbit coupling.", "The remaining notes are on the crystal's structure and ground state.", "Without spin–orbit coupling, a narrow gap in r²SCAN+rVV10 of a compound of Sb, Te, Hg or Tl can be too wide as well as too narrow.", "With spin–orbit coupling a gap in r²SCAN+rVV10 is usually too narrow, so it needn't be nearer the real one than the gap without."], "caution": "Some of these results are doubtful; see the notes after them.", "values": {"spontaneous_polarisation_μC_per_cm2": null, "switching_barrier_upper_bound_meV_per_atom": null, "polar_well_depth_upper_bound_meV_per_atom": -40.6, "ideal_switching_field_upper_bound_MV_per_cm": null, "reference_energy_above_the_crystal_meV_per_atom": 66.5, "reference_structure": {"space_group": "Imma", "cell": {"a": 6.911, "b": 21.321, "c": 7.318}, "sites": [["Ba", "8h", 0, 0.1015, 0.4757], ["Sb", "4a", 0, 0, 0], ["Sb", "4e", 0, 0.25, 0.0839], ["S", "4e", 0, 0.25, 0.4128], ["S", "8g", 0.25, 0.5103, 0.25], ["S", "8h", 0, 0.1267, 0.0342]]}}, "structure": {"cell": {"a": 18.1, "b": 7.8, "c": 7.593}, "sites": [["Ba", "8c", 0.1098, 0.0139, 0], ["Sb", "4a", 0, 0, 0.4924], ["Sb", "4b", 0.25, 0.5124, 0.0779], ["S", "4b", 0.25, 0.7024, 0.4647], ["S", "8c", 0.0198, 0.7242, 0.2134], ["S", "8c", 0.1468, 0.1036, 0.4045]], "relaxed_in": "r²SCAN+rVV10", "starting_structure": "a calculated one from the Alexandria database"}, "ground_state": {"method": "r²SCAN+rVV10", "program": "dft", "energy_above_hull_meV_per_atom": 104, "magnetic_order": "none"}, "notes_on_the_results": {"notes": ["No polarisation or barrier is given. The reference is a non-polar structure halfway to the reversed crystal, but it has no gap, or one under 0.15 eV, in r²SCAN+rVV10 (whose gaps are usually too narrow). Each atom is taken straight to a nearby place of its kind in the reversed copy, so routes on which a group turns far, and most on which layers slide, aren't tried.", "The search went on to far references, which take a large shear, or a shift of over 1.2 Å for some atom or 0.56 Å as a root mean square. Their paths' values are printed only for comparison, since a real crystal may well not switch by so long a route.", "A far one, in space group C2/c, lies 40.6 meV per atom below the crystal, which is lower than any near one, and so sets the depth of the polar well. Its unrelaxed path's barrier is 16.1 meV per atom from the crystal's side and 56.7 from that lower structure's, and it carries 13.7 μC/cm².", "A far reference lies below the crystal, so the crystal is at best metastable."]}, "run_times": {"this_property": ["r²SCAN+rVV10 relaxation, 4 runs (18 atoms): from 11 s (24 k-points, 2 steps) to 45 s (72 k-points, 10 steps) on 16 vCPUs (Intel Xeon), summing to 1.8 min.", "r²SCAN+rVV10 single point, 2 runs (18 atoms): 8 s (80 k-points) and 21 s (200 k-points) on 16 vCPUs.", "The learned potential PET-OMat, screening of polarisation-switching paths (18 atoms, 6 paths): 36 s on 4 vCPUs (AMD EPYC).", "r²SCAN+rVV10 single point with band energies, 3 runs (18 atoms, 24 k-points): from 10 s (bands at 64 k-points) to 17 s (bands at 33 k-points) on 16 vCPUs, summing to 37 s.", "r²SCAN+rVV10 single point with Berry-phase polarisation, 10 runs (18 atoms, 4×4×4 k-mesh): 6 to 23 s each on 16 vCPUs, summing to 2.7 min.", "Together these used 92 vCPU-minutes."]}}